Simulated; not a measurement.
{"material": "amorphous SiO₂/largely crystalline HfO₂ with an oxide layer of 75% Eu and 25% La", "family": "dipole layers between amorphous silica and largely crystalline hafnia", "design": {"dopant": "Eu", "codopant": "La", "share": 25}, "added_cations_1e14_per_cm2": {"Eu": 5.44, "La": 1.81}, "method": "Learned potentials made this structure. NEP89 quenched the two films, and PET-MAD relaxed them, and then, with every mass set to 25 u, melted the middle of the stack at 5000 K, held it at 3200 K for 4.5 ps, cooled it to 1400 K in 9 ps and then to 100 K, and relaxed it. r²SCAN in VASP at 420 eV (PAW, Γ point, dipole correction) then relaxed it for up to 12 steps, towards 0.12 eV/Å. Atoms tagged 0 stayed where the potentials put them, and those tagged 2 moved as one body. A threshold shift is the vacuum step of a blank, which is the same stack with a layer of HfO₂, less this stack's. The learned potential is poor for open 4f shells, so it melted Y in place of Eu, and only the DFT relaxation tells the two apart. There Eu is trivalent, with its 4f electrons held in the core, so their levels are left out of the gap. Our DFT code has no PAW file of Eu, Gd or Yb with 4f in the core, so VASP calculated these cells. The undoped ones are our DFT code's.", "check_against_measurements": "This method missed its check: for six elements, differences between mean shifts were 0.32 V off, where 0.25 was allowed and predicting no change gives 0.44. That supports a large change's direction, and not its size. The other quantities are unchecked. No measured shift was compared for Eu.", "limits": "There is no silicon channel, gate metal or fixed charge, and the layer was put at the interface by hand. The potentials have no explicit long-range electrostatics. PET-MAD's energies favour large dipoles more than r²SCAN's do, so it probably exaggerates differences between layers. The slab's free faces can set its gap. The melt's height is fixed by an assumed volume for each oxide, which the added thickness mostly repeats.", "note": "This is one small glass. Its step scatters from glass to glass by 0.6 to 1.2 V, depending on the layer, so only the mean of many is a prediction. A state's shares are of its weight inside VASP's PAW spheres, and another division would give other shares.", "zero_of_the_shifts": "The blank only adds HfO₂ to HfO₂, which should shift nothing, yet its vacuum step lies 0.26 ± 0.05 V from that of the stack with no layer, for an unknown cause. So the zero of these shifts is unsure by about that much, and those from the blank were mostly more negative than the measured ones.", "threshold_shift_of_all_cells_V": {"mean": -0.453, "standard_error": 0.068, "cells": 128, "mean_from_the_stack_with_no_layer": -0.188}, "r2SCAN": {"vacuum_step_hafnia_less_silica_eV": -0.283, "slab_gap_eV": 4.057, "highest_filled_state_shares": {"O": 0.95, "Si": 0.0, "Hf": 0.05, "La": 0.0, "Eu": 0.0}, "lowest_empty_state_shares": {"O": 0.46, "Si": 0.4, "Hf": 0.01, "La": 0.01, "Eu": 0.11}, "threshold_shift_V": -1.325, "largest_force_left_eV_per_angstrom": 0.249, "dopants": {"Eu": {"effective_coordination_number": 5.44, "oxygen_bond_angstrom": 2.318, "share_of_its_oxygens_on_Si": 0.38, "share_of_its_oxygens_on_Hf": 0.79}, "La": {"effective_coordination_number": 6.3, "oxygen_bond_angstrom": 2.489, "share_of_its_oxygens_on_Si": 0.8, "share_of_its_oxygens_on_Hf": 0.47}}, "Si_O_Si_bridges": 38, "oxygens_on_one_Si": 20, "O_O_bonds": 0}, "structure_from_the_learned_potentials": {"cell_angstrom": [10.5, 10.5, 29.0], "elements": "O O O Si O Si O Si O O O Si Si O Si O Si O O Si O O O Si Si O O O Si Si O Si O Si O Si O Si O Si O O Si O Si O O O O Si O O O O O O O O O O Si O Si O Si O O O O O Si O Hf Hf O Hf O O O O O O Hf O Hf Hf O Hf O Hf O O O O O Hf Hf Hf O O Hf O Hf O O O O Hf Hf O O O Hf O O O Hf O O Hf O O O Hf O O O O O O Hf O Hf O O O Hf O O Hf O O Hf O O La O Eu Eu O La O O O O O O O O O Eu Eu Eu Eu", "tags": "11101001101000111110100100000011100101010110010010110101001111001000111022211212212212111122111211121212112121212212112221222121211121221212122111111111111111111111", "positions_angstrom": [[2.821, 5.79, 9.808], [3.774, 1.421, 11.953], [4.474, 0.293, 9.558], [3.048, 6.274, 8.259], [6.128, 6.423, 9.987], [3.704, 4.766, 5.794], [3.866, 1.414, 7.304], [4.724, 0.323, 11.181], [9.688, 9.409, 9.204], [5.513, 8.206, 5.179], [10.312, 4.752, 16.201], [8.765, 9.824, 6.112], [5.03, 0.634, 8.121], [2.208, 0.648, 5.355], [3.238, 5.464, 17.086], [8.771, 10.267, 13.894], [5.903, 7.556, 8.817], [8.324, 9.708, 11.405], [8.268, 1.012, 9.631], [8.962, 6.721, 6.303], [6.753, 8.918, 15.426], [8.94, 5.704, 7.582], [10.147, 10.12, 5.267], [3.427, 4.253, 10.26], [7.987, 1.631, 8.098], [7.657, 6.452, 5.332], [0.04, 3.918, 8.74], [5.44, 9.821, 7.229], [5.764, 9.775, 5.622], [8.961, 4.293, 8.379], [2.455, 6.46, 16.072], [8.694, 9.032, 12.828], [0.639, 1.262, 9.088], [3.611, 1.467, 5.704], [2.461, 5.691, 5.191], [6.593, 7.596, 14.414], [8.666, 0.412, 7.301], [0.753, 7.518, 13.589], [1.766, 6.825, 7.437], [0.669, 10.114, 8.927], [6.324, 6.992, 7.376], [7.824, 4.387, 9.582], [0.123, 4.624, 14.601], [6.371, 1.542, 8.171], [6.106, 6.777, 5.771], [6.437, 4.184, 11.794], [8.414, 3.063, 7.449], [5.112, 5.533, 5.368], [1.674, 9.385, 9.93], [1.471, 6.856, 5.828], [6.93, 8.842, 9.27], [0.454, 2.922, 11.193], [4.819, 0.511, 5.027], [3.41, 4.212, 11.857], [8.879, 8.308, 6.708], [4.969, 4.141, 9.695], [3.632, 4.993, 7.414], [3.628, 3.132, 5.381], [6.954, 2.005, 13.935], [9.707, 3.569, 13.806], [8.238, 9.814, 9.802], [6.143, 1.034, 11.538], [1.202, 9.896, 5.774], [1.726, 8.403, 5.294], [6.369, 4.791, 10.287], [1.096, 9.805, 7.378], [4.09, 7.516, 8.457], [7.354, 10.024, 5.295], [5.161, 7.19, 13.843], [2.458, 3.194, 9.518], [0.874, 2.784, 9.658], [10.402, 6.494, 5.561], [4.066, 9.454, 23.539], [9.323, 9.449, 23.551], [5.213, 0.701, 23.973], [0.441, 0.003, 14.631], [6.947, 6.086, 18.124], [0.287, 2.449, 22.154], [10.218, 8.449, 12.732], [5.538, 5.953, 22.154], [5.209, 4.204, 23.968], [3.963, 4.279, 20.033], [4.062, 5.95, 23.538], [8.069, 2.449, 21.968], [5.494, 2.584, 12.743], [1.404, 0.701, 22.436], [6.892, 4.3, 20.299], [0.273, 0.701, 18.02], [6.973, 2.387, 18.113], [0.878, 7.644, 16.936], [0.29, 9.45, 22.156], [8.064, 5.952, 21.967], [9.825, 0.464, 16.255], [1.007, 6.314, 18.412], [4.306, 9.968, 19.138], [1.399, 7.7, 22.432], [2.581, 9.51, 19.769], [5.729, 0.715, 18.397], [6.839, 7.78, 20.431], [2.773, 0.706, 23.912], [2.781, 2.607, 19.682], [10.466, 7.695, 23.966], [7.974, 6.12, 19.836], [5.209, 7.701, 23.97], [4.144, 2.986, 14.145], [1.735, 0.758, 20.289], [8.027, 0.701, 23.93], [7.67, 7.693, 17.018], [4.064, 2.45, 23.541], [2.022, 1.668, 17.934], [2.812, 5.947, 21.95], [0.387, 0.937, 12.918], [1.4, 4.199, 22.434], [2.818, 9.462, 21.951], [3.861, 6.305, 18.332], [5.544, 9.454, 22.159], [0.246, 4.376, 18.067], [1.122, 8.538, 14.866], [2.769, 4.202, 23.907], [9.321, 2.446, 23.551], [0.284, 5.948, 22.151], [9.494, 0.268, 19.502], [8.024, 7.701, 23.924], [6.654, 4.201, 22.45], [10.466, 4.198, 23.969], [5.322, 0.885, 16.408], [2.816, 2.448, 21.95], [1.995, 7.69, 20.37], [2.77, 7.703, 23.902], [6.836, 0.624, 20.245], [8.028, 9.406, 19.821], [1.396, 4.113, 20.195], [9.318, 5.947, 23.55], [9.536, 7.824, 16.423], [8.023, 4.2, 23.924], [8.073, 9.458, 21.968], [2.594, 5.793, 19.837], [10.47, 0.698, 23.971], [8.888, 7.761, 18.95], [6.658, 0.702, 22.453], [4.4, 2.284, 18.53], [5.543, 2.451, 22.16], [6.654, 7.702, 22.451], [7.159, 6.506, 15.468], [2.088, 7.202, 12.742], [8.926, 2.044, 12.344], [9.334, 4.726, 19.397], [2.039, 2.44, 12.974], [8.386, 2.517, 19.727], [4.393, 4.585, 16.365], [3.703, 5.513, 14.001], [1.684, 4.177, 14.366], [1.372, 9.292, 18.014], [7.161, 9.65, 17.937], [0.015, 6.181, 14.068], [4.448, 9.306, 11.608], [1.99, 1.152, 15.005], [2.347, 4.236, 17.768], [7.629, 7.897, 13.168], [10.016, 2.529, 18.222], [7.36, 0.541, 15.561], [5.632, 4.243, 18.505], [2.926, 8.078, 10.919], [3.542, 2.219, 16.235]]}, "structure_after_r2SCAN": {"cell_angstrom": [10.5, 10.5, 29.0], "elements": "O O O Si O Si O Si O O O Si Si O Si O Si O O Si O O O Si Si O O O Si Si O Si O Si O Si O Si O Si O O Si O Si O O O O Si O O O O O O O O O O Si O Si O Si O O O O O Si O Hf Hf O Hf O O O O O O Hf O Hf Hf O Hf O Hf O O O O O Hf Hf Hf O O Hf O Hf O O O O Hf Hf O O O Hf O O O Hf O O Hf O O O Hf O O O O O O Hf O Hf O O O Hf O O Hf O O Hf O O La O Eu Eu O La O O O O O O O O O Eu Eu Eu Eu", "tags": "11101001101000111110100100000011100101010110010010110101001111001000111022211212212212111122111211121212112121212212112221222121211121221212122111111111111111111111", "positions_angstrom": [[2.803, 5.764, 9.795], [3.577, 1.424, 11.888], [4.441, 0.268, 9.537], [3.048, 6.274, 8.259], [6.102, 6.404, 9.97], [3.704, 4.766, 5.794], [3.866, 1.414, 7.304], [4.634, 0.397, 11.156], [9.69, 9.395, 9.26], [5.513, 8.206, 5.179], [9.69, 4.538, 16.073], [8.765, 9.824, 6.112], [5.03, 0.634, 8.121], [2.208, 0.648, 5.355], [2.456, 5.413, 17.029], [8.279, 10.089, 13.902], [5.868, 7.545, 8.807], [8.039, 9.725, 11.366], [8.254, 0.995, 9.62], [8.962, 6.721, 6.303], [6.055, 8.872, 15.228], [8.94, 5.704, 7.582], [10.147, 10.12, 5.267], [3.412, 4.241, 10.23], [7.987, 1.631, 8.098], [7.657, 6.452, 5.332], [0.04, 3.918, 8.74], [5.44, 9.821, 7.229], [5.764, 9.775, 5.622], [8.961, 4.293, 8.379], [1.712, 6.394, 15.978], [8.226, 8.92, 12.768], [0.649, 1.219, 9.069], [3.611, 1.467, 5.704], [2.461, 5.691, 5.191], [5.939, 7.578, 14.18], [8.666, 0.412, 7.301], [0.252, 7.402, 13.529], [1.766, 6.825, 7.437], [0.695, 10.065, 8.956], [6.324, 6.992, 7.376], [7.802, 4.371, 9.57], [-0.345, 4.458, 14.513], [6.371, 1.542, 8.171], [6.106, 6.777, 5.771], [6.374, 4.166, 11.774], [8.414, 3.063, 7.449], [5.112, 5.533, 5.368], [1.706, 9.326, 9.962], [1.471, 6.856, 5.828], [6.912, 8.822, 9.207], [0.261, 2.836, 11.137], [4.819, 0.511, 5.027], [3.448, 4.212, 11.834], [8.879, 8.308, 6.708], [4.946, 4.114, 9.651], [3.632, 4.993, 7.414], [3.628, 3.132, 5.381], [6.518, 2.025, 13.904], [9.288, 3.435, 13.642], [8.201, 9.784, 9.769], [5.982, 1.268, 11.44], [1.202, 9.896, 5.774], [1.726, 8.403, 5.294], [6.34, 4.775, 10.276], [1.096, 9.805, 7.378], [4.09, 7.516, 8.457], [7.354, 10.024, 5.295], [4.551, 7.183, 13.446], [2.405, 3.165, 9.569], [0.815, 2.744, 9.646], [10.402, 6.494, 5.561], [3.257, 9.464, 23.429], [8.514, 9.459, 23.441], [4.404, 0.711, 23.863], [-0.148, -0.064, 14.581], [6.138, 6.129, 18.0], [-0.523, 2.459, 22.044], [9.686, 8.213, 12.608], [4.729, 5.963, 22.044], [4.4, 4.214, 23.858], [3.144, 4.255, 19.946], [3.253, 5.96, 23.428], [7.26, 2.459, 21.858], [5.126, 2.714, 12.696], [0.595, 0.711, 22.326], [6.11, 4.315, 20.221], [-0.378, 0.646, 18.003], [6.265, 2.289, 17.956], [0.166, 7.618, 16.837], [-0.52, 9.461, 22.046], [7.255, 5.962, 21.857], [9.265, 0.482, 16.204], [0.282, 6.271, 18.284], [3.561, 9.854, 19.05], [0.589, 7.71, 22.322], [1.824, 9.492, 19.693], [4.964, 0.64, 18.327], [6.031, 7.779, 20.325], [1.963, 0.716, 23.801], [1.977, 2.604, 19.557], [9.657, 7.705, 23.856], [7.154, 6.132, 19.729], [4.399, 7.711, 23.859], [3.744, 2.971, 14.098], [0.932, 0.742, 20.166], [7.218, 0.711, 23.819], [6.908, 7.65, 16.868], [3.254, 2.46, 23.43], [1.392, 1.523, 17.822], [2.002, 5.957, 21.839], [-0.128, 0.767, 12.826], [0.591, 4.209, 22.323], [2.008, 9.472, 21.841], [3.067, 6.28, 18.259], [4.735, 9.464, 22.049], [-0.511, 4.377, 17.99], [0.465, 8.472, 14.811], [1.96, 4.212, 23.797], [8.511, 2.456, 23.44], [-0.526, 5.958, 22.04], [8.708, 0.202, 19.367], [7.214, 7.712, 23.814], [5.845, 4.212, 22.34], [9.656, 4.208, 23.858], [4.611, 0.773, 16.35], [2.007, 2.459, 21.84], [1.178, 7.696, 20.265], [1.96, 7.713, 23.791], [6.054, 0.585, 20.14], [7.255, 9.369, 19.713], [0.592, 4.152, 20.097], [8.509, 5.957, 23.44], [8.812, 7.712, 16.348], [7.213, 4.21, 23.814], [7.263, 9.469, 21.858], [1.81, 5.797, 19.77], [9.661, 0.708, 23.861], [8.107, 7.727, 18.873], [5.849, 0.712, 22.343], [3.686, 2.197, 18.554], [4.734, 2.461, 22.05], [5.844, 7.712, 22.341], [6.365, 6.465, 15.289], [1.663, 7.168, 12.776], [8.435, 1.957, 12.199], [8.459, 4.743, 19.139], [1.631, 2.239, 12.89], [7.666, 2.475, 19.626], [3.663, 4.584, 16.315], [3.203, 5.415, 14.04], [1.228, 3.984, 14.36], [0.64, 9.234, 17.933], [6.413, 9.576, 17.818], [-0.404, 6.02, 13.993], [4.469, 9.405, 11.692], [1.481, 0.982, 14.871], [1.607, 4.141, 17.692], [7.07, 7.842, 13.007], [9.522, 2.495, 18.339], [6.738, 0.536, 15.546], [4.871, 4.2, 18.41], [2.949, 8.027, 11.153], [2.883, 2.176, 16.151]]}, "run_times": ["melt and quench of 2 cells with the learned potential PET-MAD, 64 runs (164 atoms): 1,841 to 7,386 s each on 4 vCPUs (AMD EPYC, Intel Xeon).", "r²SCAN relaxation in VASP, 128 runs (164 atoms): 1,684 to 7,032 s each on 16 vCPUs (AMD EPYC, Intel Xeon).", "HSE06 single point in VASP, 4 runs (164 atoms): 1,469 to 5,395 s each on 16 vCPUs (AMD EPYC, Intel Xeon)."]}